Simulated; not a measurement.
{"formula": "C10H17N3PbS2", "space_group": "P-1", "property": "relaxed structure and formation energy", "method": {"name": "r²SCAN+rVV10", "program": "dft", "known_error": "On molecular and organic crystals with hydrogen in our tests, none with a Hubbard U, it put 14 formation energies 0.1 eV per atom below their measured enthalpies, and made volumes 5% too small, on average. Its competing phases and elements may have used any of our builds. Put on one zero, their energies agreed within 0.13 meV per atom in nine of ten, but about one magnetic run in fifty ended in another state."}, "notes": ["The values with spin–orbit coupling rest on a further run, with no atom moved. All the others leave it out.", "The hull is built from a list of measured and predicted phases of these elements, in the same method. Most of those were relaxed by a learned potential and then loosely by DFT, which in a few left the potential's cell as it was.", "Without spin–orbit coupling, which lowers free atoms of Tl, Pb, Bi and Po, the cohesive energy is too high.", "The formation energy leaves out zero-point energy, which matters with so much hydrogen, and in our tests those of compounds rich in N–H bonds lay 0.06 to 0.19 eV per atom below their measured enthalpies.", "An organic compound can lie far above the hull and still keep, since its bonds change only over high barriers.", "The groups are judged by their atoms' distances, and leave out bonds to metals.", "A label such as N1 counts that element's sites, in the structure's order.", "Our list of phases has no other structure of this formula, so none was compared.", "The gap in r²SCAN+rVV10 is typically 20 to 30% too narrow, by our tests.", "With spin–orbit coupling a gap in r²SCAN+rVV10 is usually too narrow, so it needn't be nearer the real one than the gap without."], "structure": {"cell": {"a": 7.243, "b": 10.123, "c": 10.185, "alpha": 59.26, "beta": 88.19, "gamma": 85.33}, "sites": [["N", "2i", 0.0686, 0.1144, 0.1752], ["N", "2i", 0.2247, 0.3756, 0.163], ["N", "2i", 0.4196, 0.3087, 0.4342], ["H", "2i", 0.0239, 0.2725, 0.9362], ["H", "2i", 0.0582, 0.927, 0.7856], ["H", "2i", 0.083, 0.6753, 0.937], ["H", "2i", 0.101, 0.2248, 0.6729], ["H", "2i", 0.1021, 0.4185, 0.1838], ["H", "2i", 0.1427, 0.0428, 0.1475], ["H", "2i", 0.1896, 0.4781, 0.9222], ["H", "2i", 0.1981, 0.4213, 0.7243], ["H", "2i", 0.3357, 0.306, 0.0156], ["H", "2i", 0.254, 0.5161, 0.3246], ["H", "2i", 0.3629, 0.5828, 0.0599], ["H", "2i", 0.2947, 0.792, 0.0686], ["H", "2i", 0.3814, 0.3005, 0.5346], ["H", "2i", 0.3774, 0.853, 0.262], ["H", "2i", 0.4418, 0.7246, 0.5585], ["H", "2i", 0.5047, 0.4072, 0.1463], ["H", "2i", 0.4931, 0.5412, 0.2963], ["Pb", "2i", 0.2481, 0.1092, 0.3991], ["C", "2i", 0.0436, 0.2711, 0.0432], ["C", "2i", 0.0558, 0.6139, 0.5308], ["C", "2i", 0.0553, 0.3453, 0.5968], ["C", "2i", 0.1108, 0.4565, 0.6254], ["C", "2i", 0.2067, 0.3638, 0.0267], ["C", "2i", 0.3765, 0.4647, 0.1584], ["C", "2i", 0.3852, 0.4668, 0.3059], ["C", "2i", 0.3853, 0.8836, 0.0376], ["C", "2i", 0.4522, 0.9633, 0.8875], ["C", "2i", 0.4326, 0.9181, 0.1473], ["S", "2i", 0.1179, 0.7494, 0.5777], ["S", "2i", 0.3964, 0.9097, 0.7552]], "relaxed_in": "r²SCAN+rVV10", "before_relaxation": {"source": "a measured one from the Crystallography Open Database", "space_group": "P-1", "cell": {"a": 7.311, "b": 10.281, "c": 10.283, "alpha": 61.19, "beta": 86.05, "gamma": 86.12}, "sites": [["N", "2i", 0.066, 0.116, 0.181], ["N", "2i", 0.213, 0.368, 0.186], ["N", "2i", 0.427, 0.297, 0.438], ["H", "2i", 0.009, 0.271, 0.98], ["H", "2i", 0.04, 0.929, 0.781], ["H", "2i", 0.08, 0.697, 0.905], ["H", "2i", 0.091, 0.253, 0.628], ["H", "2i", 0.111, 0.39, 0.227], ["H", "2i", 0.133, 0.071, 0.137], ["H", "2i", 0.149, 0.463, 0.979], ["H", "2i", 0.173, 0.415, 0.707], ["H", "2i", 0.282, 0.338, 0.017], ["H", "2i", 0.292, 0.488, 0.351], ["H", "2i", 0.339, 0.554, 0.107], ["H", "2i", 0.367, 0.784, 0.046], ["H", "2i", 0.39, 0.288, 0.527], ["H", "2i", 0.441, 0.819, 0.241], ["H", "2i", 0.452, 0.726, 0.562], ["H", "2i", 0.468, 0.427, 0.145], ["H", "2i", 0.49, 0.503, 0.315], ["Pb", "2i", 0.2503, 0.1073, 0.3942], ["C", "2i", 0.024, 0.269, 0.068], ["C", "2i", 0.05, 0.599, 0.548], ["C", "2i", 0.055, 0.349, 0.578], ["C", "2i", 0.105, 0.448, 0.626], ["C", "2i", 0.178, 0.369, 0.048], ["C", "2i", 0.364, 0.459, 0.174], ["C", "2i", 0.393, 0.45, 0.323], ["C", "2i", 0.418, 0.868, 0.028], ["C", "2i", 0.455, 0.979, 0.881], ["C", "2i", 0.464, 0.89, 0.147], ["S", "2i", 0.113, 0.723, 0.608], ["S", "2i", 0.398, 0.9524, 0.732]]}}, "values": {"formation_energy_eV_per_atom": -0.129, "energy_above_hull_meV_per_atom": 140, "cohesive_energy_eV_per_atom": 4.39, "band_gap_eV": 2.33, "gap_is_direct": true, "least_direct_gap_eV": 2.33, "density_g_per_cm3": 2.34, "volume_Å3_per_atom": 9.69, "magnetic_order": "none", "formation_energy_with_spin_orbit_eV_per_atom": -0.121, "band_gap_with_spin_orbit_eV": 2.16, "least_direct_gap_with_spin_orbit_eV": 2.16, "covalent_groups_of_non_metals_per_formula_unit": {"C4H13N3": 1, "C6H4S2": 1}, "dimensions_of_bonding": 1, "is_polar": false, "nearest_neighbours_Å": {"N–H": 1.01, "H–C": 1.08, "C–C": 1.39, "C–S": 1.76, "N–Pb": 2.53}, "neighbours": {"N1 and N3": "2 H at 1.01 to 1.03 Å (108 to 109° apart), 1 C at 1.46 to 1.47 Å and 1 Pb at 2.63 to 2.64 Å (C–N–Pb 111 to 112°)", "N2": "1 H at 1.02 Å, 2 C at 1.46 Å (C–N–C 115°) and 1 Pb at 2.53 Å", "H1, H3, H4, H7, H8, H9, H10, H11, H12, H14, H16 and H17": "1 C at 1.08 to 1.10 Å", "H2 and H15": "1 N at 1.02 to 1.03 Å, facing 1 S at 2.35 to 2.46 Å (N–H···S 156 to 169°)", "H5": "1 N at 1.02 Å, facing 1 S at 2.70 Å (N–H···S 124°)", "H6 and H13": "1 N at 1.01 to 1.02 Å", "Pb": "3 N (1 at 2.53, 1 at 2.63 and 1 at 2.64 Å) and 4 S at 2.97 to 3.34 Å [distorted PbN₃S₄ pentagonal bipyramid]", "C1, C5, C6 and C7": "2 H at 1.09 to 1.10 Å (107 to 108° apart), 1 N at 1.46 to 1.47 Å and 1 C at 1.52 Å (N–C–C 109 to 111°)", "C2 and C9": "2 C at 1.40 to 1.41 Å (117° apart) and 1 S at 1.76 Å", "C3, C4, C8 and C10": "1 H at 1.08 to 1.09 Å and 2 C at 1.39 to 1.41 Å (C–C–C 121 to 122°)", "S1": "1 C at 1.76 Å and 2 Pb at 2.97 and 3.34 Å", "S2": "1 C at 1.76 Å and 2 Pb at 3.02 and 3.29 Å"}, "shortest_distances_of_other_pairs_Å": {"Pb–C": 3.33}, "lowest_mixture_of_other_formulas": [{"formula": "(NH4)2S", "space_group": "Fm-3m", "share_of_atoms": 0.333, "formation_energy_eV_per_atom": -0.377, "structure_is_from": "OQMD"}, {"formula": "C", "share_of_atoms": 0.258}, {"formula": "CH4", "space_group": "I-43m", "share_of_atoms": 0.227, "formation_energy_eV_per_atom": -0.258, "structure_is_from": "the Materials Project"}, {"formula": "NH3", "space_group": "P2_13", "share_of_atoms": 0.121, "formation_energy_eV_per_atom": -0.365, "structure_is_from": "the Materials Project"}, {"formula": "PbS", "space_group": "Fm-3m", "share_of_atoms": 0.061, "formation_energy_eV_per_atom": -0.671, "structure_is_from": "the Materials Project"}], "energy_above_that_mixture_meV_per_atom": 140}, "measured": ["Measured at 298 K: a = 7.311 Å, b = 10.281 Å, c = 10.283 Å, α = 61.19°, β = 86.05° and γ = 86.12° (Inorganic Chemistry, 2012; COD 4327813). The relaxed volume is 5.2% smaller. In the measured cell, the relaxed fractional coordinates put the farthest atom 0.65 Å from its measured place."], "notes_on_the_results": {"notes": ["DFT reaches this structure both by itself and after a learned potential has taken the relaxation's first steps. No distortion of lower symmetry was looked for, except any that an order of spins or orbitals brings, so the crystal may be unstable against one.", "Its volume ends 5% smaller than in the measured structure from which it began. The calculation leaves out thermal and zero-point expansion.", "Through its 3 N and 4 S, Pb shares edges with 2 Pb. That count leaves out C.", "The strongest bonds, judged by their lengths, form chains, and the shortest contact between those is H–H at 2.16 Å. Between atoms other than H it is Pb–S at 3.29 Å.", "The formation energy is relative to N₂ molecules, H₂ molecules, fcc Pb, graphite and orthorhombic S₈.", "No moments survive from a start with parallel spins.", "The band gap is direct, at the zone-boundary point k = (0, 0.5, 0.5). The valence bands are as high at a point near k = (0.19, 0.52, 0.5), to within 0.01 eV. Here k is in the reciprocal axes of the conventional cell."]}, "run_times": {"relaxation_and_ground_state": ["The learned potential PET-MAD, first guess at the structure, which DFT may not use (66 atoms): 47 s on 4 vCPUs (AMD EPYC).", "r²SCAN+rVV10 single point, 3 runs (66 atoms): from 8 s (12 k-points) to 52 s (18 k-points, spin-polarised) on 16 vCPUs, summing to 81 s.", "r²SCAN+rVV10 relaxation, 3 runs (66 atoms): from 16 s (72 k-points, 2 steps) to 30 s (18 k-points, 11 steps) on 16 vCPUs (AMD EPYC), summing to 68 s.", "r²SCAN+rVV10 single point with band energies, 2 runs (66 atoms, 24 k-points): 30 s (bands at 64 k-points) and 51 s (bands at 22 k-points) on 16 vCPUs (Intel Xeon).", "r²SCAN+rVV10+SOC single point with band energies, 2 runs (66 atoms, 12 k-points): 22 s (bands at 13 k-points) and 57 s (with a search for the band edges over many further k-points) on 16 vCPUs.", "Together these used 86 vCPU-minutes."]}}